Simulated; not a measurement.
{"formula": "YZn3", "space_group": "Pnma", "property": "phonon-limited electrical resistivity", "method": {"name": "Harmonic phonons and their coupling to the electrons by linear response in r²SCAN, without spin–orbit coupling, and then the Boltzmann equation, whose result our own script scales to the converged plasma energy", "program": "dft", "known_error": "In our tests it gave 0.35 to 1.6 times the measured resistivities of 37 compounds, and typically 0.85 times."}, "notes": ["The mesh of phonons stands for a supercell 12 Å wide. The electrons' smearing of 0.4 eV, with which the phonons were calculated, can hide a weak charge-density wave. For the sums over the Fermi surface, the phonons and their coupling were interpolated onto a much denser mesh.", "The resistivity that is given without an axis is the inverse of the conductivity's mean over directions, the mean free path is a mean too, and the plasma energy a root mean square.", "In our tests on 20 superconductors, λ in r²SCAN was typically 1.5 times the value inferred from experiment."], "caution": "Some of these results are doubtful; see the notes after them.", "values": {"resistivity_300K_microohm_cm": 36, "resistivity_by_axis_300K_microohm_cm": {"a": 33, "b": 30, "c": 51}, "resistivity_rise_300K_percent_per_K": 0.35, "resistivity_77K_microohm_cm": 6.6, "resistivity_of_8nm_wire_along_best_of_three_axes_300K_microohm_cm": 45, "current_weighted_mean_free_path_300K_nm": 5.4, "drude_lifetime_300K_fs": 9.7, "electronic_thermal_conductivity_by_wiedemann_franz_300K_W_per_m_K": 20, "plasma_energy_eV": 3.8, "plasma_energy_by_axis_eV": {"a": 3.8, "b": 4.2, "c": 3.2}, "root_mean_square_fermi_speed_1e6_m_per_s": 0.49, "states_of_both_spins_at_fermi_level_per_eV_per_atom": 0.41, "electron_phonon_coupling_lambda": 0.42, "transport_electron_phonon_coupling": 0.43, "phonon_energy_below_which_half_of_the_transport_coupling_lies_meV": 13, "phonon_energy_below_which_half_of_the_resistivity_at_77K_lies_meV": 12}, "structure": {"cell": {"a": 6.644, "b": 4.338, "c": 10.009}, "sites": [["Y", "4c", 0.2202, 0.25, 0.1601], ["Zn", "4c", 0.0845, 0.25, 0.8541], ["Zn", "4c", 0.2761, 0.25, 0.4554], ["Zn", "4c", 0.4619, 0.25, 0.8931]], "relaxed_in": "r²SCAN", "starting_structure": "a measured one from the Crystallography Open Database"}, "ground_state": {"method": "r²SCAN", "program": "dft", "energy_above_hull_meV_per_atom": 0, "magnetic_order": "none"}, "notes_on_the_results": {"notes": ["In μΩ cm, the resistivity is 1207 times the transport coupling, λ_tr, over the square of the plasma energy in eV, times 0.97 for how fully 300 K excites the phonons, and times 1.00 for the rest: the current favours the states that scatter least, and the bands change within kT of the Fermi level. The rise with temperature and the value at 77 K are by Ziman's formula, which at 77 K lay 10 to 80% above the full Boltzmann equation in our tests.", "The wire is a square one along b, the best of three directions at right angles, whose walls scatter every electron diffusely. Wires in other directions may differ: in our two tests on cubic metals, they gave up to 7% more in NiAl, and about twice as much in ReO₃.", "The mean free path isn't scaled to the converged plasma energy, and its convergence with the mesh for the Fermi surface wasn't checked. With an eighth of the points on the mesh for the Fermi surface, the resistivity comes out within 1%, and the wire's differs by under 1%. The full mesh's density of states is within 3% of the converged one. The phonons' own mesh wasn't refined. At q = (0, 0, 0.5), q = (0, 0.5, 0), q = (0, 0.5, 0.5), q = (0.5, 0, 0), q = (0.5, 0.5, 0) and q = (0.5, 0.5, 0.5) in the reciprocal axes of the cell that is given, where a distortion would double the primitive cell, the phonons are merely interpolated, so an instability there could be missed."]}, "run_times": {"this_property": ["r²SCAN single point (16 atoms, 36 k-points): 10 s on 4 vCPUs (AMD EPYC).", "r²SCAN single point (16 atoms, 320 k-points): 14 s on 16 vCPUs (AMD EPYC).", "r²SCAN relaxation (16 atoms, 126 k-points, 5 steps): 12 s on 16 vCPUs (AMD EPYC).", "r²SCAN DFPT electron–phonon coupling with its ground state, Boltzmann resistivity and Eliashberg equations (16 atoms, 162 k-points, 6-point q-mesh, 3,072-point fine k- and q-mesh): 65 min on 60 vCPUs (Intel Xeon).", "Together these used 65 vCPU-hours."]}}